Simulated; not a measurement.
{"formula": "AlPO4", "space_group": "C2", "property": "orbital make-up of the electronic states", "method": {"name": "r²SCAN, with Löwdin's projections of the states", "program": "our DFT code", "known_error": "In our tests on 61 crystals, our DFT code and VASP agreed within 0.05 eV on a centre and 1 point on a share nine times in ten, but another choice of orbitals often changes a share by 10 to 60% of itself, and typically moves a centre by 0.1 eV, or by 0.3 for an early metal's d and 0.7 for a metal's p."}, "notes": ["Our DFT code projects the states on free atoms' orbitals, made orthogonal by Löwdin's method, and our own script averages over energy, so counts and shares are approximate.", "A shell's centre is the mean energy of the middle 80% of its filled states, over all its element's atoms, and its marks are the means around their 10% and 90% points. Its count includes its share of the bonds, so a formally empty shell has one too.", "What a shell has below the lowest energy that is counted, as in the 2s bands of N, O and F, is left out, so its count can be short.", "Energies are from the valence-band top, and states are counted down to −12 eV. A shell may have gaps between its marks, so its centre is a mean and needn't be a level. Weight in a distant band can pull a mark far out, and the centre too.", "The shares of the highest filled and the lowest empty state are means over any states that are degenerate with them. Those within 0.3 eV can differ, since a flatter band nearby can outweigh that state.", "The remaining notes are on the crystal's structure and ground state.", "A real form can lie above another if it is made at high pressure or temperature. DFT can also misrank two forms, as r²SCAN puts rutile above anatase, and hcp Co above bcc.", "The gap in r²SCAN is typically 20 to 30% too narrow, by our tests."], "caution": "Some of these results are doubtful; see the notes after them.", "values": {"filled_shells": {"Al 3p": {"electrons_per_atom": 0.7, "centre_eV": -4.31, "lower_mark_eV": -7.5, "upper_mark_eV": -1.3}, "P 3p": {"electrons_per_atom": 1.1, "centre_eV": -5.13, "lower_mark_eV": -6.5, "upper_mark_eV": -2.3}, "O 2p": {"electrons_per_atom": 5.1, "centre_eV": -2.64, "lower_mark_eV": -6.6, "upper_mark_eV": -0.3}}, "shares_within_0.3_eV_of_the_valence_band_top_percent": {"O 2p": 98, "the rest": 1}, "shares_within_0.3_eV_of_the_conduction_band_bottom_percent": {"Al 3p": 8, "O 2p": 3, "P 3p": 1, "the rest": 89}, "shares_of_the_highest_filled_state_percent": {"O 2p": 99, "the rest": 1}, "shares_of_the_lowest_empty_state_percent": {"O 2p": 2, "the rest": 98}}, "structure": {"cell": {"a": 16.654, "b": 5.137, "c": 13.597, "beta": 91.37}, "sites": [["Al", "4c", 0.0494, 0, 0.2313], ["Al", "4c", 0.1481, 0.6058, 0.5367], ["Al", "4c", 0.168, 0.4881, 0.9146], ["P", "4c", 0.054, 0.4998, 0.7307], ["P", "4c", 0.1458, 0.9886, 0.0388], ["P", "4c", 0.165, 0.1054, 0.4127], ["O", "4c", 0.014, 0.6831, 0.2419], ["O", "4c", 0.0262, 0.2185, 0.7412], ["O", "4c", 0.0769, 0.5488, 0.6245], ["O", "4c", 0.0806, 0.0503, 0.1117], ["O", "4c", 0.1321, 0.9152, 0.4884], ["O", "4c", 0.1274, 0.5463, 0.7981], ["O", "4c", 0.1335, 0.7125, 0.9997], ["O", "4c", 0.1315, 0.0431, 0.3105], ["O", "4c", 0.1398, 0.1786, 0.9524], ["O", "4c", 0.1401, 0.3811, 0.441], ["O", "4c", 0.2281, 0.013, 0.0907], ["O", "4c", 0.2437, 0.5829, 0.5902]], "relaxed_in": "r²SCAN", "starting_structure": "a calculated one from the Materials Project"}, "ground_state": {"method": "r²SCAN", "program": "our DFT code", "energy_above_hull_meV_per_atom": 14, "magnetic_order": "none"}, "notes_on_the_results": {"notes": ["The rest of the states lies in shells that aren't named, such as most elements' outer s, or in no orbital, as between the atoms. At the conduction-band bottom it is so large that the named shells are a poor description.", "The remaining notes are on the crystal's structure and ground state.", "The crystal lies 14 meV per atom above another structure of this formula, a measured one (COD 9010367) in space group P3_121."]}, "run_times": {"this_property": ["Our DFT code, r²SCAN single point with density of states (36 atoms, 75 k-points, 576-point k-mesh for the density of states): 3.0 min on 16 vCPUs (AMD EPYC)."]}}